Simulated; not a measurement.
{"formula": "Li2AgRuCl8", "space_group": "P2/m", "property": "magnetic ordering temperature, exchange couplings and magnons", "method": {"name": "r²SCAN fit to collinear orders' energies, with a classical Monte Carlo", "program": "The DFT code and UppASD 6.0.2", "known_error": "On insulators in our tests, it came within a quarter of the measured ordering temperature for 8 of 17, and was mostly too high."}, "notes": ["The couplings are from the energies of collinear orders, with the relaxed crystal held. 14 runs were made, in cells of up to 24 atoms. The k-meshes have 36 to 45 points.", "The Curie–Weiss temperature is much rougher than an ordering temperature, and can have the wrong sign where couplings compete.", "With the same couplings, quantum spins S would have mean-field and Curie–Weiss temperatures (S + 1)/S times as large as these classical ones.", "The remaining notes are on the crystal's structure and ground state.", "r²SCAN can choose the wrong magnetic order, or give one to a crystal that really has none."], "caution": "Some of these results are doubtful; see the notes after them.", "structure": {"cell": {"a": 5.713, "b": 7.755, "c": 5.97, "beta": 94.48}, "sites": [["Li", "2i", 0, 0.2412, 0], ["Ag", "1g", 0.5, 0, 0.5], ["Ru", "1h", 0.5, 0.5, 0.5], ["Cl", "2m", 0.2121, 0, 0.1783], ["Cl", "2n", 0.2385, 0.5, 0.1819], ["Cl", "4o", 0.2834, 0.2839, 0.6591]], "relaxed_in": "r²SCAN", "starting_structure": "a calculated one from the Alexandria database"}, "values": {"neel_temperature_K": null}, "ground_state": {"method": "r²SCAN", "program": "dft", "energy_above_hull_meV_per_atom": 29, "magnetic_order": "antiferromagnetic"}, "notes_on_the_results": {"notes": ["The fit is too poor for any of the figures below to be given as a value. Such a misfit comes from couplings of more than two spins, from orbitals that are filled differently in different orders, or from longer couplings than could be fitted.", "They are fitted to E = −Σ J e·e over pairs of unit vectors, so a positive J favours parallel spins. There are 4 couplings, out to 7.9 Å, which take in those of longer bonds. Of the couplings, 3 are too small to tell from none, and taken as none. The fit misses the energies by 11 meV per spin, where those energies span 47 meV per spin. The spins are Ru 2.3 μB, by the orders' net moments.", "The chief couplings in meV, each with the first atom's number of such neighbours and how their spins lie: Ru–Ru −13.6 (2 at 7.93 Å, opposed).", "All of one atom's couplings add up to: Ru +27.2 meV. In such a sum each counts as positive where it favours this order. In the model, parallel spins lie 27 meV per spin above this order, with the structure held.", "In the model this order is stable against every small turn, so no spiral, canting or other order lies lower.", "In a classical Monte Carlo (UppASD) it orders at 3.4 K, against 105 K in mean field. Its couplings of over a twentieth of the strongest join the spins only into chains. The Monte Carlo's figure then rests on what little holds the order together, and on the shape of the sample that was simulated, so it isn't given as a value. Whether and where the real crystal orders would also depend on quantum fluctuations and on the anisotropy, which is left out. The Curie–Weiss temperature is −105 K for these classical spins.", "Magnons, by UppASD's linear spin-wave theory without anisotropy: their band is 23 meV wide, and long waves travel at 28 km/s in the fastest direction. The long waves' speed in the slowest direction couldn't be settled.", "The remaining notes are on the crystal's structure and ground state.", "The crystal's relaxation began in space group P-1 with 12 atoms in the primitive cell, and ended within 0.03 Å of the higher symmetry of space group P2/m.", "Without a U, the gap in r²SCAN of a compound with moments on an open d shell can be several times too narrow.", "The ground state leaves out spin–orbit coupling, which is strong on Ru, and can change or remove the moments, and with them the order and any gap."]}, "run_times": {"this_property": ["r²SCAN single point, 14 runs (24 atoms, spin-polarised): from 15 s to 64 s (both of those: 45 k-points) on 16 vCPUs (Intel Xeon), summing to 6.1 min.", "UppASD, classical Heisenberg Monte Carlo temperature scan with the model's ground state and spin waves (2 spins and 2 couplings per cell, supercells of some thousands of spins): 36 s on 16 vCPUs (AMD EPYC).", "Together these used 1.8 vCPU-hours."]}}